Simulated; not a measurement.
{"material": "amorphous SiO₂/largely crystalline HfO₂ with an oxide layer of 75% Zr and 25% Dy", "family": "dipole layers between amorphous silica and largely crystalline hafnia", "design": {"dopant": "Dy", "codopant": "Zr", "share": 75}, "added_cations_1e14_per_cm2": {"Dy": 1.81, "Zr": 5.44}, "method": "Learned potentials made this structure. NEP89 quenched the two films, and PET-MAD relaxed them, and then, with every mass set to 25 u, melted the middle of the stack at 5000 K, held it at 3200 K for 4.5 ps, cooled it to 1400 K in 9 ps and then to 100 K, and relaxed it. r²SCAN in our DFT code at 500 eV (PAW, Γ point, dipole correction) then relaxed it for up to 12 steps, towards 0.12 eV/Å. Atoms tagged 0 stayed where the potentials put them, and those tagged 2 moved as one body. The undoped stacks' and crystalline oxides' values were calculated beforehand in our DFT code, with the same PAW files. A threshold shift is the vacuum step of a blank, which is the same stack with a layer of HfO₂, less this stack's. The learned potential is poor for open 4f shells, so it melted Y in place of Dy, and only the DFT relaxation tells the two apart. There Dy is trivalent, with its 4f electrons held in the core, so their levels are left out of the gap.", "check_against_measurements": "This method missed its check: for six elements, differences between mean shifts were 0.32 V off, where 0.25 was allowed and predicting no change gives 0.44. That supports a large change's direction, and not its size. The other quantities are unchecked. Measured with Dy alone, in other stacks: about −0.25 V from a 1 nm cap, of which an unknown share reached the interface (Van Elshocht et al., Journal of Vacuum Science and Technology B 27, 209, 2009). No measured shift was compared for Zr.", "limits": "There is no silicon channel, gate metal or fixed charge, and the layer was put at the interface by hand. The potentials have no explicit long-range electrostatics. PET-MAD's energies favour large dipoles more than r²SCAN's do, so it probably exaggerates differences between layers. The slab's free faces can set its gap. The melt's height is fixed by an assumed volume for each oxide, which the added thickness mostly repeats.", "note": "This is one small glass. Its step scatters from glass to glass by 0.6 to 1.2 V, depending on the layer, so only the mean of many is a prediction. A state's shares are as our DFT code divides it among the atoms, and another division would give other shares.", "caution": "Some of these results are doubtful; see the notes after them.", "zero_of_the_shifts": "The blank only adds HfO₂ to HfO₂, which should shift nothing, yet its vacuum step lies 0.26 ± 0.05 V from that of the stack with no layer, for an unknown cause. So the zero of these shifts is unsure by about that much, and those from the blank were mostly more negative than the measured ones. This layer's mean shift is negative from the blank and positive from the stack with no layer, so the calculation doesn't show which way it moves a threshold.", "threshold_shift_of_all_cells_V": {"mean": -0.199, "standard_error": 0.063, "cells": 128, "mean_from_the_stack_with_no_layer": 0.065}, "r2SCAN": {"vacuum_step_hafnia_less_silica_eV": -1.934, "slab_gap_eV": 3.853, "highest_filled_state_shares": {"Si": 0.0, "O": 0.95, "Hf": 0.01, "Zr": 0.03, "Dy": 0.01}, "lowest_empty_state_shares": {"Si": 0.0, "O": 0.4, "Hf": 0.6, "Zr": 0.0, "Dy": 0.0}, "threshold_shift_V": 0.454, "largest_force_left_eV_per_angstrom": 0.079, "dopants": {"Dy": {"effective_coordination_number": 5.63, "oxygen_bond_angstrom": 2.288, "share_of_its_oxygens_on_Si": 0.23, "share_of_its_oxygens_on_Hf": 0.54}, "Zr": {"effective_coordination_number": 5.18, "oxygen_bond_angstrom": 2.068, "share_of_its_oxygens_on_Si": 0.28, "share_of_its_oxygens_on_Hf": 0.52}}, "Si_O_Si_bridges": 44, "oxygens_on_one_Si": 8, "O_O_bonds": 0}, "structure_from_the_learned_potentials": {"cell_angstrom": [10.5, 10.5, 29.0], "elements": "Si O Si O O O O O O Si O O Si O O O Si O O O Si O O O Si O O O O O Si O Si Si Si Si Si Si O O O O O Si Si O O O Si O O Si O Si Si O O Si O Si O O O O Si O O O O O Si O O Hf O O O O O O O O Hf Hf O Hf O O Hf O O O O O O O O O Hf Hf Hf Hf Hf Hf Hf O Hf O O O O O Hf Hf Hf Hf O O O Hf O O O Hf O O O Hf O O O O O Hf Hf O O O O Hf O Hf O O O O Zr O Zr O O Zr Dy O O O O Zr O Zr O O Zr O Dy O O", "tags": "00101001100001000111111100000101000011100011011011010110011001000110111021122122111211212121211222121211122111121121221122221122221212211212122111111111111111111111111", "positions_angstrom": [[4.132, 8.754, 5.772], [2.688, 8.373, 5.071], [1.944, 1.281, 14.734], [7.721, 10.191, 6.134], [2.642, 0.667, 13.399], [3.812, 10.216, 6.38], [1.936, 1.716, 5.891], [3.973, 2.913, 10.009], [3.75, 9.074, 12.208], [5.612, 3.394, 6.484], [0.353, 2.418, 7.981], [10.269, 0.332, 6.487], [8.254, 7.881, 8.308], [9.468, 3.151, 10.088], [8.756, 3.938, 7.743], [3.432, 5.638, 8.191], [9.342, 2.672, 8.574], [1.509, 2.498, 10.179], [0.745, 4.546, 11.608], [6.42, 2.573, 10.598], [3.433, 7.601, 11.558], [5.505, 5.017, 10.14], [5.283, 1.369, 15.51], [1.286, 6.222, 9.631], [0.407, 1.832, 6.442], [3.043, 1.366, 8.16], [9.001, 9.326, 8.291], [4.945, 4.82, 6.061], [0.233, 7.231, 5.392], [1.974, 6.973, 12.005], [9.237, 6.753, 5.831], [3.393, 7.725, 9.914], [8.638, 3.799, 6.116], [2.546, 6.866, 8.816], [3.883, 5.871, 6.636], [1.753, 7.31, 5.918], [0.82, 6.12, 11.188], [5.907, 2.431, 12.149], [3.003, 0.492, 10.664], [9.83, 2.774, 5.615], [2.514, 5.866, 5.74], [5.71, 3.415, 8.089], [10.357, 2.046, 12.154], [3.424, 3.549, 16.192], [7.04, 8.724, 5.915], [8.53, 10.237, 14.377], [5.827, 10.308, 18.067], [8.46, 1.379, 8.096], [5.428, 3.486, 9.648], [0.351, 1.04, 14.589], [4.424, 7.41, 6.661], [8.251, 7.077, 11.338], [5.634, 8.903, 5.11], [5.701, 5.406, 11.708], [0.303, 3.093, 11.038], [9.16, 6.843, 7.454], [8.917, 5.226, 5.403], [2.858, 1.796, 9.71], [7.92, 7.364, 9.772], [3.354, 1.25, 6.592], [6.888, 8.104, 7.436], [9.829, 6.687, 11.405], [7.098, 3.296, 5.819], [4.581, 2.198, 6.08], [8.854, 0.055, 7.246], [7.71, 1.755, 16.636], [6.262, 6.953, 14.636], [1.863, 7.658, 7.538], [7.249, 5.873, 11.85], [4.602, 6.563, 12.056], [3.576, 0.21, 12.156], [8.114, 7.74, 5.168], [9.208, 1.54, 23.875], [7.082, 1.513, 18.597], [8.148, 5.125, 20.289], [6.399, 1.537, 23.925], [9.209, 5.042, 23.873], [0.26, 5.158, 20.13], [1.469, 3.288, 22.114], [3.964, 8.538, 23.876], [8.412, 6.705, 18.242], [10.49, 5.112, 16.703], [1.652, 8.567, 18.592], [0.003, 10.287, 23.502], [3.421, 2.708, 17.662], [4.358, 3.206, 19.696], [3.959, 1.545, 23.871], [5.441, 5.039, 19.91], [7.836, 1.539, 22.402], [8.386, 10.28, 18.335], [4.0, 6.788, 21.916], [0.468, 8.508, 16.512], [9.215, 8.54, 23.876], [5.942, 3.214, 18.32], [0.501, 6.889, 18.365], [3.956, 5.042, 23.877], [6.398, 5.038, 23.926], [3.994, 3.295, 21.916], [7.036, 4.971, 18.528], [5.253, 6.789, 23.502], [9.69, 7.011, 16.501], [2.588, 5.04, 22.4], [9.906, 3.341, 19.988], [9.592, 6.789, 19.918], [4.355, 6.777, 19.736], [6.719, 3.289, 22.112], [0.006, 6.789, 23.498], [2.81, 5.001, 16.609], [7.06, 2.121, 13.243], [7.938, 8.332, 12.27], [5.48, 1.469, 20.021], [9.245, 3.288, 21.918], [1.672, 5.264, 18.322], [4.401, 10.24, 19.861], [7.836, 5.039, 22.402], [7.109, 8.516, 18.393], [9.248, 10.287, 21.918], [1.149, 5.039, 23.923], [8.134, 8.492, 20.193], [9.658, 10.318, 19.904], [1.149, 1.538, 23.929], [6.405, 8.54, 23.928], [6.722, 10.288, 22.11], [5.248, 3.289, 23.5], [9.254, 6.997, 14.603], [5.486, 8.498, 19.833], [6.724, 6.79, 22.115], [5.256, 10.287, 23.5], [1.472, 10.289, 22.114], [3.999, 10.286, 21.919], [2.921, 8.544, 20.281], [9.249, 6.79, 21.916], [2.381, 0.506, 16.096], [2.591, 8.54, 22.402], [2.585, 1.539, 22.403], [8.194, 1.474, 20.299], [2.957, 4.969, 19.962], [1.475, 6.791, 22.108], [7.482, 4.5, 16.516], [10.499, 3.288, 23.502], [0.007, 1.804, 17.011], [7.84, 8.539, 22.403], [1.155, 8.537, 23.925], [4.443, 8.652, 15.851], [8.824, 3.054, 14.709], [5.427, 3.986, 12.544], [9.104, 1.468, 13.544], [4.875, 4.048, 15.638], [4.342, 10.42, 16.479], [3.152, 10.18, 18.287], [8.057, 8.488, 16.489], [1.654, 1.488, 18.309], [9.685, 10.321, 16.348], [5.846, 6.72, 17.99], [3.073, 7.018, 18.189], [1.001, 3.404, 18.591], [0.278, 1.511, 20.047], [9.418, 3.43, 16.588], [0.562, 10.25, 18.343], [7.729, 8.167, 14.285], [0.227, 8.555, 20.135], [8.571, 3.343, 18.515], [6.614, 2.87, 15.35], [2.474, 2.811, 15.076], [4.761, 6.522, 16.016], [2.939, 1.617, 20.135], [4.888, 1.172, 12.287]]}, "structure_after_r2SCAN": {"cell_angstrom": [10.5, 10.5, 29.0], "elements": "Si O Si O O O O O O Si O O Si O O O Si O O O Si O O O Si O O O O O Si O Si Si Si Si Si Si O O O O O Si Si O O O Si O O Si O Si Si O O Si O Si O O O O Si O O O O O Si O O Hf O O O O O O O O Hf Hf O Hf O O Hf O O O O O O O O O Hf Hf Hf Hf Hf Hf Hf O Hf O O O O O Hf Hf Hf Hf O O O Hf O O O Hf O O O Hf O O O O O Hf Hf O O O O Hf O Hf O O O O Zr O Zr O O Zr Dy O O O O Zr O Zr O O Zr O Dy O O", "tags": "00101001100001000111111100000101000011100011011011010110011001000110111021122122111211212121211222121211122111121121221122221122221212211212122111111111111111111111111", "positions_angstrom": [[4.132, 8.754, 5.772], [2.688, 8.373, 5.071], [2.21, 1.272, 14.798], [7.721, 10.191, 6.134], [2.854, 0.65, 13.444], [3.812, 10.216, 6.38], [1.936, 1.716, 5.891], [4.049, 2.899, 10.032], [3.856, 9.058, 12.171], [5.612, 3.394, 6.484], [0.353, 2.418, 7.981], [10.269, 0.332, 6.487], [8.254, 7.881, 8.308], [9.518, 3.137, 10.092], [8.756, 3.938, 7.743], [3.432, 5.638, 8.191], [9.342, 2.672, 8.574], [1.573, 2.512, 10.154], [0.791, 4.53, 11.619], [6.524, 2.554, 10.584], [3.516, 7.582, 11.532], [5.613, 4.996, 10.132], [5.609, 1.338, 15.55], [1.304, 6.215, 9.64], [0.407, 1.832, 6.442], [3.043, 1.366, 8.16], [9.001, 9.326, 8.291], [4.945, 4.82, 6.061], [0.233, 7.231, 5.392], [2.068, 6.94, 12.005], [9.237, 6.753, 5.831], [3.423, 7.717, 9.895], [8.638, 3.799, 6.116], [2.546, 6.866, 8.816], [3.883, 5.871, 6.636], [1.753, 7.31, 5.918], [0.885, 6.105, 11.203], [6.078, 2.412, 12.16], [3.092, 0.518, 10.699], [9.83, 2.774, 5.615], [2.514, 5.866, 5.74], [5.71, 3.415, 8.089], [10.469, 2.001, 12.134], [3.763, 3.484, 16.263], [7.04, 8.724, 5.915], [8.815, 10.192, 14.456], [6.18, 10.313, 18.146], [8.46, 1.379, 8.096], [5.502, 3.462, 9.658], [0.603, 1.095, 14.661], [4.424, 7.41, 6.661], [8.33, 7.084, 11.358], [5.634, 8.903, 5.11], [5.801, 5.387, 11.695], [0.365, 3.08, 11.023], [9.16, 6.843, 7.454], [8.917, 5.226, 5.403], [2.925, 1.8, 9.715], [7.967, 7.4, 9.801], [3.354, 1.25, 6.592], [6.888, 8.104, 7.436], [9.906, 6.692, 11.421], [7.098, 3.296, 5.819], [4.581, 2.198, 6.08], [8.854, 0.055, 7.246], [8.038, 1.746, 16.71], [6.5, 6.982, 14.757], [1.863, 7.658, 7.538], [7.34, 5.869, 11.86], [4.694, 6.546, 12.018], [3.732, 0.201, 12.153], [8.114, 7.74, 5.168], [9.691, 1.512, 23.97], [7.479, 1.497, 18.683], [8.591, 5.094, 20.379], [6.882, 1.51, 24.02], [9.692, 5.014, 23.967], [0.674, 5.14, 20.2], [1.952, 3.261, 22.208], [4.448, 8.511, 23.971], [8.778, 6.69, 18.336], [10.817, 5.058, 16.839], [2.053, 8.543, 18.717], [0.486, 10.259, 23.596], [3.819, 2.579, 17.681], [4.772, 3.17, 19.801], [4.442, 1.517, 23.966], [5.878, 5.009, 20.03], [8.32, 1.512, 22.497], [8.755, 10.257, 18.414], [4.484, 6.76, 22.011], [0.767, 8.474, 16.526], [9.698, 8.513, 23.97], [6.314, 3.194, 18.411], [0.881, 6.893, 18.435], [4.44, 5.014, 23.971], [6.881, 5.01, 24.021], [4.477, 3.268, 22.011], [7.439, 4.943, 18.623], [5.736, 6.761, 23.596], [10.024, 6.975, 16.556], [3.071, 5.012, 22.495], [10.324, 3.299, 20.054], [9.997, 6.767, 19.994], [4.782, 6.738, 19.823], [7.202, 3.262, 22.207], [0.489, 6.761, 23.592], [3.152, 4.918, 16.74], [7.259, 2.127, 13.246], [8.071, 8.309, 12.352], [5.918, 1.446, 20.129], [9.728, 3.26, 22.013], [2.042, 5.248, 18.44], [4.807, 10.234, 19.936], [8.319, 5.012, 22.496], [7.491, 8.5, 18.477], [9.731, 10.26, 22.012], [1.633, 5.012, 24.018], [8.565, 8.477, 20.275], [10.056, 10.283, 19.977], [1.632, 1.51, 24.024], [6.889, 8.513, 24.022], [7.206, 10.26, 22.204], [5.732, 3.262, 23.594], [9.504, 6.91, 14.682], [5.904, 8.481, 19.907], [7.207, 6.763, 22.21], [5.739, 10.26, 23.595], [1.956, 10.262, 22.208], [4.482, 10.258, 22.013], [3.357, 8.526, 20.372], [9.732, 6.763, 22.01], [2.664, 0.473, 16.145], [3.075, 8.512, 22.496], [3.068, 1.512, 22.497], [8.64, 1.458, 20.382], [3.392, 4.947, 20.066], [1.958, 6.763, 22.202], [7.83, 4.474, 16.61], [10.982, 3.26, 23.597], [0.345, 1.806, 17.148], [8.324, 8.512, 22.498], [1.639, 8.51, 24.019], [4.707, 8.637, 16.064], [9.06, 3.024, 14.748], [5.56, 3.963, 12.536], [9.316, 1.424, 13.59], [5.2, 4.017, 15.7], [4.647, 10.44, 16.573], [3.506, 10.173, 18.387], [8.4, 8.46, 16.57], [2.019, 1.444, 18.386], [10.033, 10.305, 16.41], [6.21, 6.677, 18.092], [3.46, 6.967, 18.297], [1.476, 3.364, 18.747], [0.704, 1.459, 20.132], [9.725, 3.396, 16.616], [0.921, 10.188, 18.4], [8.009, 8.127, 14.375], [0.658, 8.53, 20.252], [8.957, 3.316, 18.596], [6.911, 2.85, 15.404], [2.792, 2.788, 15.134], [5.033, 6.511, 16.169], [3.384, 1.572, 20.236], [5.074, 1.13, 12.283]]}, "notes_on_the_results": {"known_limit": "Where our DFT code holds a lanthanide's 4f shell in the core, it uses pslibrary's PAW files with an added f projector. That projector was set by agreement with VASP, so a repeat in VASP isn't wholly independent. "}, "run_times": ["melt and quench of 2 cells with the learned potential PET-MAD, 64 runs (167 atoms): 2,020 to 5,222 s each on 4 vCPUs (AMD EPYC, Intel Xeon).", "r²SCAN relaxation in our DFT code, 128 runs (167 atoms): 122 to 805 s each on 16 vCPUs (AMD EPYC, Intel Xeon).", "HSE06 single point in our DFT code, 4 runs (167 atoms): 458 to 646 s each on 16 vCPUs (AMD EPYC)."]}